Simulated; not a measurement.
{"formula": "NaNO2", "space_group": "Imm2", "property": "relaxed structure and ground state", "method": {"name": "PBE+D3", "program": "dft", "in_general": "The crystal is relaxed with density functional theory in a plane-wave PAW code, using PBE+D3, with spin. That is PBE, a GGA functional, with the D3(BJ) correction for dispersion forces. DFT starts from a learned potential's guess (PET-MAD or PET-OMat) where that lies near the starting structure, and from the starting structure too where the guess goes far. A few collinear magnetic orders are tried wherever a moment survives, and the relaxation keeps the starting symmetry unless such an order lowers it. All this is at 0 K, for perfectly ordered crystals, without zero-point energy, spin–orbit coupling or a Hubbard U."}, "values": {"volume_Å3_per_atom": 13.33, "density_g_per_cm3": 2.15, "formation_energy_eV_per_atom": -0.942, "band_gap_eV": 2.45, "least_direct_gap_eV": 2.63, "magnetic_order": "none"}, "structure": {"cell": {"a": 3.537, "b": 5.437, "c": 5.546}, "sites": [["Na", "2a", 0, 0, 0], ["N", "2a", 0, 0, 0.4623], ["O", "4d", 0, 0.1955, 0.5861]], "relaxed_in": "PBE+D3", "starting_structure": "a measured one from the Crystallography Open Database", "before_relaxation": {"space_group": "Imm2", "cell": {"a": 3.502, "b": 5.379, "c": 5.521}, "sites": [["Na", "2a", 0, 0, 0], ["N", "2a", 0, 0, 0.4656], ["O", "4d", 0, 0.1965, 0.5883]]}}, "measured": ["Measured at 30 K: a = 3.502 Å, b = 5.379 Å and c = 5.521 Å (Gohda et al., Acta Crystallographica B, 2000; COD 2101996). The relaxed volume is 2.5% larger. In the measured cell, the relaxed fractional coordinates put every atom within 0.02 Å of its measured place."], "notes_on_the_results": {"notes": ["Relaxed NaNO₂: space group Imm2, 4 atoms in the primitive cell, 13.33 Å³ per atom, 2.15 g/cm³", "Neighbours: Na has 6 O (4 at 2.47 and 2 at 2.53 Å) and 1 N at 2.56 Å [1 more N at 2.98 Å]. N has 2 O at 1.27 Å (114° apart) and 1 Na at 2.56 Å. O has 1 N at 1.27 Å and 3 Na (2 at 2.47 and 1 at 2.53 Å). The shortest Na–Na distance is 3.54 Å.", "Formation energy: −0.942 eV per atom, from bcc Na (space group Im-3m), N₂ molecules and O₂ molecules.", "Magnetism: no moments survive from a start with parallel spins.", "Band gap (PBE+D3): 2.45 eV, indirect, from the zone-boundary point k = (0.5, 0.5, 0.5) to a point near k = (0.44, 0, 0). The least direct gap is 2.63 eV, at a point near k = (0.47, 0, 0.03). Here k is in the reciprocal axes of the conventional cell."]}, "run_times": {"this_calculation": ["The learned potential PET-MAD, first guess at the structure, which DFT may not use (4 atoms): 13 s on 4 vCPUs (Intel Xeon).", "PBE+D3 single point, 2 runs (4 atoms): 2 s (768 k-points) and 3 s (180 k-points, spin-polarised) on 4 vCPUs (AMD EPYC).", "PBE+D3 relaxation (4 atoms, 180 k-points, 6 steps): 4 s on 4 vCPUs (AMD EPYC).", "PBE+D3 single point with band energies, 3 runs (4 atoms, 180 k-points): from 1 s (bands at 22 k-points) to 3 s (bands at 196 k-points) on 4 vCPUs (AMD EPYC), summing to 6 s.", "s-dftd3, D3 dispersion energies at several volumes (4 atoms): 1 s on 4 vCPUs (Intel Xeon).", "Together these used 1.9 vCPU-minutes."]}}